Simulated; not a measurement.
{"formula": "YbFeO3", "space_group": "Pnma", "property": "relaxed structure and ground state", "method": {"name": "HSEsol", "program": "dft", "in_general": "The crystal is relaxed with density functional theory in a plane-wave PAW code, using HSEsol, a hybrid of PBEsol with a quarter of exact exchange at short range, with spin. DFT starts from a learned potential's guess (PET-MAD or PET-OMat) where that lies near the starting structure, and from the starting structure too where the guess goes far. A few collinear magnetic orders are tried wherever a moment survives, and the relaxation keeps the starting symmetry unless such an order lowers it. All this is at 0 K, for perfectly ordered crystals, without zero-point energy, spin–orbit coupling, a Hubbard U or long-range dispersion forces. Here r²SCAN relaxes each crystal first and searches its magnetic orders. HSEsol then relaxes it again on a coarser k-mesh, and its energy is corrected to the usual mesh by the change that r²SCAN shows between the two. In HSE06, where we tested it, that leaves an error of about 2 meV per atom in an insulator, and up to 20 in a metal. Where both functionals give a crystal no moments and a gap of over 0.15 eV, and r²SCAN shows that the coarser mesh displaces its structure, that is corrected in the same way.", "caveats": ["HSEsol keeps HSE06's screening length, which HSE06's authors chose partly by its agreement with 13 solids' measured band gaps, and this crystal may have been among them."]}, "notes": ["Yb's 4f electrons are in the valence. Functionals often place such levels poorly, and we haven't tested HSEsol on them."], "values": {"volume_Å3_per_atom": 10.72, "density_g_per_cm3": 8.58, "formation_energy_eV_per_atom": -2.664, "band_gap_eV": 3.54, "least_direct_gap_eV": 3.54, "magnetic_order": "antiferromagnetic", "net_spin_moment_μB_per_formula_unit": 0.0, "largest_atomic_spin_moment_μB": 3.95}, "structure": {"cell": {"a": 5.514, "b": 7.506, "c": 5.181}, "sites": [["Yb", "4c", 0.071, 0.25, 0.478], ["Fe", "4a", 0, 0, 0], ["O", "4c", 0.4552, 0.25, 0.6196], ["O", "8d", 0.1948, 0.5616, 0.6914]], "relaxed_in": "HSEsol", "starting_structure": "a measured one from the Crystallography Open Database", "before_relaxation": {"space_group": "Pnma", "cell": {"a": 5.557, "b": 7.57, "c": 5.233}, "sites": [["Yb", "4c", 0.0708, 0.25, 0.4806], ["Fe", "4a", 0, 0, 0], ["O", "4c", 0.4537, 0.25, 0.6169], ["O", "8d", 0.1923, 0.5599, 0.6886]]}}, "measured": ["Measured at an unlisted temperature: a = 5.557 Å, b = 7.570 Å and c = 5.233 Å (Marezio et al., Acta Crystallographica B 26, 2008, 1970; COD 2107089). The relaxed volume is 2.6% smaller. In the measured cell, the relaxed fractional coordinates put every atom within 0.03 Å of its measured place."], "notes_on_the_results": {"notes": ["Relaxed YbFeO₃: space group Pnma, 20 atoms in the primitive cell, 10.72 Å³ per atom, 8.58 g/cm³", "Neighbours: Yb has 8 O at 2.18 to 2.68 Å [1 more O at 3.16 Å]. Fe has 6 O (2 at 1.98, 2 at 1.99 and 2 at 2.01 Å) [FeO₆ octahedron]. O1 has 2 Fe at 1.99 Å and 2 Yb at 2.18 and 2.24 Å. O2 has 2 Fe at 1.98 and 2.01 Å (143° apart) and 3 Yb (1 at 2.22, 1 at 2.42 and 1 at 2.68 Å). The shortest Yb–Fe distance is 3.02 Å, Yb–Yb 3.63 Å and Fe–Fe 3.75 Å.", "Formation energy: −2.664 eV per atom, from fcc Yb (space group Fm-3m), ferromagnetic bcc Fe (space group Im-3m) and O₂ molecules.", "Magnetism: undecided, since the lowest states are too close to rank with confidence. One has a net moment of 1.0 μB per formula unit, and the results here are for another, which is antiferromagnetic, with no net moment. That doubt is from r²SCAN's search. Fe spins are opposed in all of the Fe–Fe pairs at 3.75 Å and in all at 3.78 Å. Yb spins are parallel out to 3.63 Å, and opposed in all of the Yb–Yb pairs at 3.84 Å and in none at 3.94 Å. The pairs of Fe spins that O bridges at over 140° are Fe–O–Fe at 3.75 Å (141°) and 3.78 Å (143°), all opposed. The moments within atomic spheres, whose radii are about 0.4 of each atom's shortest bond and so grow with it, are Yb ±0.99, Fe ±3.95 μB. r²SCAN searched the magnetic orders from 38 collinear starts, and its best with opposed spins was then relaxed in HSEsol, as were parallel spins. In HSEsol it lies 101 meV per Yb or Fe atom below them. In r²SCAN itself, the best order with opposed spins lies 105 meV per Yb or Fe atom below parallel spins.", "r²SCAN had relaxed the crystal to 10.94 Å³ per atom.", "Band gap (HSEsol): 3.54 eV, direct, at the zone-boundary point k = (0, 0.5, 0.5). On this structure r²SCAN's gap is 0.17 eV, and direct, at the zone-boundary point k = (0, 0, 0.5). Here k is in the reciprocal axes of the conventional cell."]}, "run_times": {"this_calculation": ["r²SCAN single point, 8 runs (20 atoms): from 25 s (90 k-points, light settings) to 7.2 min (54 k-points, spin-polarised) on 4 vCPUs, summing to 27 min.", "r²SCAN single point, 44 runs (spin-polarised): from 44 s to 41 min (both of those: 20 atoms, 90 k-points, light settings) on 16 vCPUs, summing to 5.0 h.", "r²SCAN relaxation, 4 runs (20 atoms, spin-polarised): from 3.1 min (200 k-points, 8 steps) to 37 min (90 k-points, 8 steps) on 16 vCPUs, summing to 59 min.", "r²SCAN single point, with its SCF unconverged (20 atoms, 90 k-points, spin-polarised, light settings): 11 min on 16 vCPUs (Intel Xeon).", "r²SCAN relaxation, with its SCF unconverged, 2 runs (20 atoms, 90 k-points, spin-polarised): 2.9 to 4.1 min each on 16 vCPUs.", "HSEsol single point, 4 runs (20 atoms, 54 k-points, spin-polarised): 8.4 to 52 min each on 16 vCPUs (AMD EPYC), summing to 96 min.", "PBEsol+U single point, 4 runs (20 atoms, spin-polarised): from 43 s (18 k-points) to 69 s (12 k-points) on 4 vCPUs (Intel Xeon), summing to 3.7 min.", "PBEsol+U search for the lowest filling of the orbitals, 2 runs (20 atoms, spin-polarised, light settings): 70 s (12 k-points) and 99 s (18 k-points) on 4 vCPUs (Intel Xeon).", "HSEsol relaxation, 2 runs (20 atoms, 54 k-points, spin-polarised): 1.9 h (7 steps) and 2.9 h (6 steps) on 16 vCPUs (AMD EPYC).", "r²SCAN single point with band energies, 3 runs (20 atoms, 200 k-points, spin-polarised): from 7.0 min (bands at 10 k-points) to 27 min (bands at 182 k-points) on 16 vCPUs, summing to 46 min.", "HSEsol single point with band energies (20 atoms, 36 k-points, bands at 6 k-points, spin-polarised): 50 min on 16 vCPUs (Intel Xeon).", "Together these used 230 vCPU-hours."]}}